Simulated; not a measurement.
{"formula": "CsYCdCl6", "space_group": "P312", "property": "Bader charges", "method": {"name": "r²SCAN+rVV10, with Bader's analysis of the density", "program": "our DFT code", "known_error": "In our tests on over 100 crystals, our DFT code's and VASP's mean charges of an element differed by 0.01 e in the median, and by about 0.3 e at most, in perchlorates, where our DFT code's match a calculation with all the electrons."}, "notes": ["A Bader charge is not an oxidation state: in a salt it's usually smaller, and in an alloy it also counts how the atoms share the space.", "Our own script averages the atoms' charges, and gives any maximum of the density on a bond between two like atoms of a non-metal or metalloid to those atoms.", "The remaining notes are on the crystal's structure and ground state.", "The gap of a halide in r²SCAN+rVV10 is typically 25 to 35% too narrow, by our tests."], "values": {"mean_charges_e": {"Cs": 0.9, "Y": 2.19, "Cd": 1.24, "Cl": -0.72}, "mean_basin_volumes_Å3": {"Cs": 39.4, "Y": 13.9, "Cd": 15.8, "Cl": 34.4}}, "structure": {"cell": {"a": 6.851, "c": 7.595}, "sites": [["Cs", "1a", 0, 0, 0], ["Y", "1d", "1/3", "2/3", 0.5], ["Cd", "1f", "2/3", "1/3", 0.5], ["Cl", "6l", -0.001, 0.3749, 0.2994]], "relaxed_in": "r²SCAN+rVV10", "starting_structure": "a calculated one from the Alexandria database"}, "ground_state": {"method": "r²SCAN+rVV10", "program": "our DFT code", "energy_above_hull_meV_per_atom": 42, "magnetic_order": "none"}, "notes_on_the_results": {"notes": ["The basins leave out 11% of the cell, where the density is under 0.001 electrons per bohr³."]}, "run_times": {"this_property": ["Our DFT code, r²SCAN+rVV10 single point with Bader charges (9 atoms, 150 k-points): 38 s on 4 vCPUs (Intel Xeon)."]}}